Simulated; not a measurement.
{"title": "Selective deposition: Hf(OtBu)₄ [tetrakis(tert-butoxo)hafnium] on a layer of the inhibitor AcOH [acetic acid] on amorphous SiO₂ with 4.1 OH per nm²", "layer": {"each_molecule_binds_by": "AcOH + OH* → C₂H₃O₂* + H₂O", "molecules_in_the_full_cell": 5, "molecules_per_nm2": 3.4, "note": "The layer is taken as given here, whether or not it would form and last at a process's temperature."}, "notation": "A star marks what is bound to the surface, and an inhibitor's group is written as its formula in square brackets.", "series": [{"series": "Selective deposition: Hf(OtBu)₄ [tetrakis(tert-butoxo)hafnium] on a layer of AcOH [acetic acid] on each surface", "what_changes": "the surface"}, {"series": "Selective deposition: each precursor on a layer of AcOH [acetic acid] on amorphous SiO₂ with 4.1 OH per nm²", "what_changes": "the precursor"}, {"series": "Selective deposition: Hf(OtBu)₄ [tetrakis(tert-butoxo)hafnium] on a layer of each inhibitor on amorphous SiO₂ with 4.1 OH per nm²", "what_changes": "the inhibitor"}], "method": {"slab": "The slab was cut from a glass that the learned potential PET-MAD-S 1.6 quenched from the melt, and that r²SCAN+rVV10 relaxed to zero stress. Its lower part is held, and the cut bonds there are capped with H or OH. That potential chose which silanols to condense, and annealed the top, and r²SCAN+rVV10 then chose among several forms. Learned potentials proposed the layer's packing. For this record DFT relaxed all but the 34 held atoms of the slab's 126 (Si₂₉C₁₀H₂₂O₆₅), in a periodic cell of 12.05 by 12.04 Å at 91° (1.45 nm²) that is 32.5 Å high. Those atoms and that height are the full layer's.", "dft": "Plane-wave PAW DFT, with a cutoff of 540 eV (around which the plane waves fade out), the Γ point alone, Gaussian smearing of 0.01 eV and a dipole correction. Each gas is one molecule in a box, at the same cutoff. Structures were converged on r²SCAN+rVV10's own forces, to 0.05 eV/Å, or at worst 0.1, unless a doubt says otherwise, by our optimiser, in which a learned potential only chooses the next point. Each energy is then a single point with a search for lower electronic states, magnetic ones included. The values in HSE06-D3(BJ), optB88-vdW, rev-vdW-DF2 and ωB97M-V are such single points on r²SCAN+rVV10's structures, and not those methods' own minima or saddles.", "search": "The structures were proposed by the potential PET-MAD (PET-MAD-S 1.6, learned from r²SCAN without spin), with D3(BJ) added. For binding, the whole precursor was dropped on the layer from up to 30 starts, and the lowest were briefly annealed with the layer. A reaction's own start counts as bound too, unless the potential's way in to it has a hump that would hinder it. A lower start behind such a hump is noted, or listed as a reaction if it binds by over 1.8 eV. Each search's energies count from the lowest, in DFT, of a few forms of the layer alone, among them any lower one that it had itself made. These reactions were searched, unless a note says otherwise: up to three sorts with the face itself, at the roomiest places that the layer leaves, and the likeliest of a few sorts of attack on the inhibitor. For each, the precursor was lowered into the layer from up to 30 starts, held with its bonds half made, and annealed. The lowest structures were climbed to saddles, or scanned along those bonds. Where the top was low, the precursor was also drawn back out by stages, to look for a higher point on its way in. DFT then converged the best path's top and its products, but didn't follow the path between them. A saddle has a negative curvature in DFT along the reacting bonds, and may have soft unstable motions besides. Where none was reached, the top is a structure that springs held, without the springs' energy, which can lie above or below the true saddle. Where the way in has a top too, the values are for the one whose free energy at 500 K is estimated to be higher, and each rate takes whichever is higher by its own method and temperature. A second learned potential also annealed some of the best structures, and its structure is used where DFT found that clearly lower. Where that had lowered a saddle much, its products were also relaxed from there, and are given if they're clearly lower. A lower pose or path, or another reaction altogether, may exist.", "states": "All of these are r²SCAN+rVV10's, unless a key names another method. An atom's number is its place in the cell, and a bonded neighbour is any atom within about 1.3 times the sum of the covalent radii, which at a saddle can be a mere contact. Energies count from the surface before the step, with any arriving gas far away. A slab's gap and edges are those of the whole thin slab at its k-points, surface states and underside included, so they aren't the material's own. The dipole is the whole cell's, and is positive where its positive end is on top. The room above a site is the mean distance to the inhibitors' nearest heavy atom from points 1.5, 3 and 4.5 Å above it, each counted up to 6 Å. Positions are those of the precursor and the atoms that hold it, with the vacuum along +z.", "rates": "Rates are by transition-state theory, from each named method's energies on r²SCAN+rVV10's structures, with a value for each temperature. The spread is the range of the methods' logarithms. rev-vdW-DF2 and optB88-vdW are close kin, so their agreement shows little. Gases are ideal, with their translation, rigid rotation, symmetry number and spin. Calculated vibrations are r²SCAN+rVV10's harmonic ones, of the whole molecule and of the surface's light atoms that it engages. A small imaginary one counts as real, and any under 50 cm⁻¹ is raised to that. Estimated vibrations come from a rule of ours, which turns a gas's rigid motions into soft vibrations and is fitted to calculated ones, so their prefactors are only typical ones. On 919 calculated states, most of them outside that fit, it misses the free energy's thermal part by 12% on average (about 13-fold in a rate at 280 °C), and by far more with bulky ligands, so it's shifted to match a like calculated state where there is one. For a bulky precursor that is bonded or reacting on an insulator's layer, that shift instead comes from fits of ours to how tightly its structure is held, made on about 4,000 calculated states. With each face left out in turn, they miss those states' thermal part by 5% on average (about threefold in a rate at 250 °C). They're less sure in the most crowded states, and at a top that is no saddle. Every site is taken to cover 0.2 nm², to match the calculated one, to ignore its neighbours and to trap each molecule that strikes it while it's empty. Desorption follows from that by detailed balance. “At once” marks a constant over kT/h, about 10¹³ s⁻¹, where this theory fails and no spread is given. A reaction's rate is how fast an unreacted site is converted for good, if that were its only reaction. A product can fall back until its by-product leaves, or until a further step uses it up, which is assumed to take a second. Only the time that a site spends unreacted is counted, so a rate can exceed that step's. The rate includes the wait for a molecule, so it can't exceed the collisions, and methods that all reach that limit may still differ on the barrier. Tunnelling, other conformers and a weakly bound molecule's free gliding are left out, so the spread isn't the whole error. These are single steps on an ideal face, and not rates of growth."}, "known_errors": ["This method's transition states missed our check against measurements: r²SCAN+rVV10 put 18 of 19, mostly of small molecules on silicon and metals, lower against the gas than experiments do, and was off by 0.38 eV on average (76% of their mean size, or 3.7 decades in a rate at 250 °C), and rev-vdW-DF2 by 0.30 eV (59%). A second check judged r²SCAN+rVV10's mean errors by pass marks that we fixed beforehand. Its measurements are mostly of small molecules, and its desorptions mostly of weakly bound ones, near 200 K. The 55 free-energy barriers to desorption from metals were 22% off, mostly too high, which passes, but is no better than guessing one value for all (rev-vdW-DF2 was 30% off, mostly too low, and misses). Without Au and Ag r²SCAN+rVV10's error is 32%, which would miss. The 31 on bare oxides and graphite were 18% off, which passes (rev-vdW-DF2 was 29% off, and misses). The 20 prefactors of desorption were 1.5 decades off, mostly too high, which only just passes, but is no better than guessing one value for all. The 16 free-energy barriers to a first reaction on metals were 26% off, mostly too low, which misses (rev-vdW-DF2 was 26% off, mostly too low, and misses). The 14 free-energy barriers to a layer's decomposition on metals were 51% off, mostly too high, which misses, and is no better than guessing one value for all (rev-vdW-DF2 was 50% off, and misses). The worst was four times too high, in a perfect layer that left its fragments no free site, and 3 more layers gave no value. The 10 chances that a precursor reacts at a collision were 4.2 decades off, too high in 8, which misses, and is no better than guessing one value for all (rev-vdW-DF2 was 4.0 decades off, too high in 8, and misses). About half of those references are our estimates from the dose that saturates a face, whereas the calculation is for its best site. The 12 chances that H₂ or CH₄ reacts at a collision with a metal were 1.6 decades off, too high in 12, which passes (rev-vdW-DF2 was 1.0 decades off, too high in 10, and passes). The 43 full layers' densities were 27% off, which misses. On metals the outcome was right for 42 of 43 molecules that react on heating, and 18 of 27 that leave whole, which misses. Another 5 of its slowest cases hadn't ended. No rate was checked for a precursor of Mo, Ru or Hf, on a native oxide, or for any precursor on a layer.", "The layer is one packing in a small periodic cell, on an ideal slab, and a missing molecule repeats in every cell. A real layer has a range of gaps, and boundaries and dirt, and can spread aside to make room. A co-reactant can also change it, as by hydrolysing a silane's remaining ligands. So these numbers don't say whether a real film grows. No barrier in a layer has been checked against a measurement.", "Forty cases on layers were searched again, from another seed and with twice the effort. In r²SCAN+rVV10, 76 bound states moved by 0.06 eV on average (5% of the binding), and three were lower by 0.2 to 0.9 eV. 126 reactions' tops moved by 0.15 eV (13% of their mean distance from the gas's level): 12 were lower by 0.2 to 1.3 eV, and 14 higher by 0.2 to 1.0. So the fastest rate at 250 °C moved over a hundredfold on 17 of 75 faces. Both searches share their potentials and their rules for sites, and can miss the same path.", "Outside the rates, energies are electronic ones, extrapolated to no smearing, with no zero-point, thermal or entropy terms and no spin–orbit coupling. They hold for this slab and coverage, and the slab's size wasn't varied for this case.", "These are calculated steps on ideal slabs, and no forecast of whether or where a film grows, even where the methods agree. A rule that we built on such steps called 22 of 50 published cases of selective deposition rightly (44%), where always saying “no selectivity” gets 25.", "The SiO₂ slab isn't in its lowest form. The values here count from the slab as it was prepared, unless they say otherwise."], "doubts": ["This is one patch of 1.5 nm² of one glass, whose sites differ from each other and from other patches'. It has strained small rings, and hollows about 5 Å deep."], "on_the_full_layer": {"the_layer_alone": {"room_above_the_roomiest_site_Å": 3.6, "gap_eV": {"r²SCAN+rVV10": 5.3, "HSE06-D3(BJ)": 6.63}, "band_edges_from_the_vacuum_eV": {"r²SCAN+rVV10": {"highest_filled": -6.75, "lowest_empty": -1.45}, "HSE06-D3(BJ)": {"highest_filled": -7.69, "lowest_empty": -1.06}}, "dipole_e_Å": -0.03}, "binding": {"value": {"quantity": "adsorption energy of the whole precursor, which is negative where it binds", "eV": {"r²SCAN+rVV10": -1.23, "HSE06-D3(BJ)": -1.18, "optB88-vdW": -1.58, "rev-vdW-DF2": -0.99, "ωB97M-V": -1.35}, "agreement": "The slab's 5 methods with dispersion agree on the sign, and span 0.59 eV, or 48% of r²SCAN+rVV10's value."}, "held_by": "bonding of its Hf to an inhibitor's O", "shortest_distances_Å": {"its Hf to an inhibitor's O": 2.38}, "height_of_its_Hf_above_the_undisturbed_layer's_highest_heavy_atom_Å": 0.9, "bader_charge_of_the_bound_molecule_e": 0.04}, "reactions": [{"sort": "exchange of its OtBu with the face's O–H", "equation": "O–H* + Hf(OtBu)₄ → O–Hf(OtBu)₃* + tBuOH"}, {"sort": "an attack at the O that anchors the inhibitor, with a ligand going to the face's Si", "equation": "[C₂H₃O₂]* + Hf(OtBu)₄ → OtBu* + [C₂H₃O₂]Hf(OtBu)₃", "outcome": "DFT converged a saddle. On the way in between the inhibitors, the potential found no hump that lay above both its own top of the reaction and a level 1.1 eV under the gas.", "doubts": ["Some of these results are doubtful; see the notes after them."], "values": [{"quantity": "energy of the saddle, from the layer and the gas apart", "eV": {"r²SCAN+rVV10": -0.1, "HSE06-D3(BJ)": 0.14, "optB88-vdW": -0.48, "rev-vdW-DF2": 0.22, "ωB97M-V": -0.36}, "agreement": "The slab's 5 methods with dispersion disagree on the sign, and span 0.70 eV, about a value near zero."}, {"quantity": "barrier, from the bound precursor to the saddle", "eV": {"r²SCAN+rVV10": 1.13, "HSE06-D3(BJ)": 1.32, "optB88-vdW": 1.1, "rev-vdW-DF2": 1.22, "ωB97M-V": 0.99}, "agreement": "The slab's 5 methods with dispersion span 0.33 eV, or 29% of r²SCAN+rVV10's value."}, {"quantity": "reaction energy with all the products on the surface, from the layer and the gas apart", "eV": {"r²SCAN+rVV10": -1.27, "HSE06-D3(BJ)": -1.06, "optB88-vdW": -1.56, "rev-vdW-DF2": -0.94, "ωB97M-V": -1.41}, "agreement": "The slab's 5 methods with dispersion agree on the sign, and span 0.62 eV, or 49% of r²SCAN+rVV10's value."}, {"quantity": "reaction energy with its last product in the gas, from the layer and the gas apart", "eV": {"r²SCAN+rVV10": -0.56, "HSE06-D3(BJ)": -0.5, "optB88-vdW": -0.56, "rev-vdW-DF2": -0.49, "ωB97M-V": -0.56}, "agreement": "The slab's 5 methods with dispersion agree on the sign, and span 0.07 eV, or 13% of r²SCAN+rVV10's value."}], "states": [{"state": "the reaction's top", "energy_eV": -0.1, "lengths_Å": {"Hf127–O115": 3.7, "O132–Si79": 1.66, "Hf127–O132": 2.52, "O115–Si79": 2.42}, "height_of_its_Hf_above_the_undisturbed_layer's_highest_heavy_atom_Å": -0.3, "bonded_neighbours_Å": {"Si79": "O70 1.65, O132 1.66, O80 1.67, O68 1.68", "O115": "C114 1.24", "Hf127": "O160 1.91, O174 1.92, O146 1.96, O116 2.13, O132 2.52", "O132": "C129 1.48, Si79 1.66, Hf127 2.52"}, "bader_charges_e": {"Si79": 3.31, "O115": -1.29, "Hf127": 2.68, "O132": -1.41}, "gap_eV": {"r²SCAN+rVV10": 4.45, "HSE06-D3(BJ)": 5.42}, "dipole_e_Å": -0.21}, {"state": "the products on the surface", "energy_eV": -1.27, "lengths_Å": {"Hf127–O115": 2.3, "O132–Si79": 1.6, "Hf127–O132": 5.72, "O115–Si79": 4.74}, "height_of_its_Hf_above_the_undisturbed_layer's_highest_heavy_atom_Å": 0.4, "bonded_neighbours_Å": {"Si79": "O132 1.60, O70 1.64, O80 1.64, O68 1.66", "O115": "C114 1.27, Hf127 2.30", "Hf127": "O160 1.93, O146 1.93, O174 1.95, O116 2.27, O115 2.30, O95 2.37, C114 2.65", "O132": "C129 1.47, Si79 1.60"}, "bader_charges_e": {"Si79": 3.33, "O115": -1.28, "Hf127": 2.67, "O132": -1.43}, "gap_eV": {"r²SCAN+rVV10": 3.88, "HSE06-D3(BJ)": 5.08}, "dipole_e_Å": -0.59}, {"state": "the surface without what leaves", "energy_eV": -0.56, "lengths_Å": {"O132–Si79": 1.61}, "bonded_neighbours_Å": {"Si79": "O132 1.61, O70 1.62, O80 1.65, O68 1.65", "O132": "C129 1.45, Si79 1.61"}, "bader_charges_e": {"Si79": 3.33, "O132": -1.43}, "gap_eV": {"r²SCAN+rVV10": 5.39, "HSE06-D3(BJ)": 6.66}, "dipole_e_Å": -0.03}], "notes_on_the_results": {"doubts": ["The surface without what leaves was built afresh from the undisturbed layer, which gave a lower form than the search's own. No path to that form was searched."]}}], "rates": {"celsius": [150, 250, 350], "gas_pressure_Pa": 10, "log10_collisions_with_a_site_per_second": [4.1, 4.0, 4.0], "the_whole_molecule": {"vibrations": "estimated", "entropy_of_adsorption_J_per_mol_K_at_250_C_and_1_bar": -255, "desorption": {"log10_prefactor_per_second_at_250_C": 21.1, "arrhenius_activation_energy_eV_at_250_C": {"r²SCAN+rVV10": 1.11, "rev-vdW-DF2": 0.88, "optB88-vdW": 1.47, "HSE06-D3(BJ)": 1.07, "ωB97M-V": 1.23}, "log10_rate_constant_per_second": {"r²SCAN+rVV10": [7.8, 10.4, 12.1], "rev-vdW-DF2": [10.6, 12.7, "at once"], "optB88-vdW": [3.6, 7.0, 9.3], "HSE06-D3(BJ)": [8.4, 10.8, 12.5], "ωB97M-V": [6.4, 9.3, 11.2], "spread": [7.0, 5.7, null]}}, "log10_share_of_sites_taken_if_it_did_not_react": {"r²SCAN+rVV10": [-3.8, -6.4, -8.1], "rev-vdW-DF2": [-6.6, -8.6, -10.0], "optB88-vdW": [-0.1, -3.0, -5.3], "HSE06-D3(BJ)": [-4.3, -6.8, -8.5], "ωB97M-V": [-2.4, -5.2, -7.2], "spread": [6.5, 5.6, 4.7]}}, "reactions": [{"equation": "O–H* + Hf(OtBu)₄ → O–Hf(OtBu)₃* + tBuOH"}, {"equation": "[C₂H₃O₂]* + Hf(OtBu)₄ → OtBu* + [C₂H₃O₂]Hf(OtBu)₃, where the inhibitor's group is in square brackets", "vibrations": "estimated", "over_its_transition_state_from_the_bound_molecule": {"log10_prefactor_per_second_at_250_C": 10.1, "log10_rate_constant_per_second": {"r²SCAN+rVV10": [-3.4, -0.9, 0.9], "rev-vdW-DF2": [-4.5, -1.7, 0.2], "optB88-vdW": [-3.1, -0.6, 1.1], "HSE06-D3(BJ)": [-5.7, -2.7, -0.6], "ωB97M-V": [-1.8, 0.5, 2.0], "spread": [3.9, 3.2, 2.6]}}, "log10_rate_per_site_per_second_if_it_were_the_only_reaction": {"r²SCAN+rVV10": [-7.2, -7.2, -7.2], "rev-vdW-DF2": [-11.0, -10.3, -9.8], "optB88-vdW": [-3.2, -3.5, -4.1], "HSE06-D3(BJ)": [-10.0, -9.5, -9.1], "ωB97M-V": [-4.1, -4.7, -5.1], "spread": [7.8, 6.8, 5.7]}}]}}, "on_the_layer_with_one_molecule_missing": {"the_layer_alone": {"room_above_the_roomiest_site_Å": 5.2, "gap_eV": {"r²SCAN+rVV10": 5.16, "HSE06-D3(BJ)": 6.57}, "band_edges_from_the_vacuum_eV": {"r²SCAN+rVV10": {"highest_filled": -7.01, "lowest_empty": -1.85}, "HSE06-D3(BJ)": {"highest_filled": -7.95, "lowest_empty": -1.38}}, "dipole_e_Å": -0.27}, "binding": {"value": {"quantity": "adsorption energy of the whole precursor, which is negative where it binds", "eV": {"r²SCAN+rVV10": -1.13, "HSE06-D3(BJ)": -1.09, "optB88-vdW": -1.45, "rev-vdW-DF2": -0.92, "ωB97M-V": -1.22}, "agreement": "The slab's 5 methods with dispersion agree on the sign, and span 0.53 eV, or 47% of r²SCAN+rVV10's value."}, "held_by": "bonding of its Hf to an inhibitor's O", "shortest_distances_Å": {"its Hf to an inhibitor's O": 2.41}, "height_of_its_Hf_above_the_undisturbed_layer's_highest_heavy_atom_Å": 1.0, "bader_charge_of_the_bound_molecule_e": 0.04}, "reactions": [{"sort": "exchange of its OtBu with the face's O–H", "equation": "O–H* + Hf(OtBu)₄ → O–Hf(OtBu)₃* + tBuOH", "outcome": "DFT converged a saddle. On the way in between the inhibitors, the potential found no hump that lay above both its own top of the reaction and a level 1.1 eV under the gas.", "doubts": ["Some of these results are doubtful; see the notes after them."], "values": [{"quantity": "energy of the saddle, from the layer and the gas apart", "eV": {"r²SCAN+rVV10": -0.86, "HSE06-D3(BJ)": -0.72, "optB88-vdW": -1.24, "rev-vdW-DF2": -0.55, "ωB97M-V": -0.96}, "agreement": "The slab's 5 methods with dispersion agree on the sign, and span 0.69 eV, or 80% of r²SCAN+rVV10's value."}, {"quantity": "barrier, from the bound precursor to the saddle", "eV": {"r²SCAN+rVV10": 0.27, "HSE06-D3(BJ)": 0.37, "optB88-vdW": 0.21, "rev-vdW-DF2": 0.37, "ωB97M-V": 0.26}, "agreement": "The slab's 5 methods with dispersion span 0.16 eV, or 59% of r²SCAN+rVV10's value."}, {"quantity": "reaction energy with all the products on the surface, from the layer and the gas apart", "eV": {"r²SCAN+rVV10": -1.43, "HSE06-D3(BJ)": -1.27, "optB88-vdW": -1.79, "rev-vdW-DF2": -1.08, "ωB97M-V": -1.65}, "agreement": "The slab's 5 methods with dispersion agree on the sign, and span 0.71 eV, or 50% of r²SCAN+rVV10's value."}, {"quantity": "reaction energy with its last product in the gas, from the layer and the gas apart", "eV": {"r²SCAN+rVV10": -0.89, "HSE06-D3(BJ)": -0.88, "optB88-vdW": -1.1, "rev-vdW-DF2": -0.66, "ωB97M-V": -1.0}, "agreement": "The slab's 5 methods with dispersion agree on the sign, and span 0.44 eV, or 49% of r²SCAN+rVV10's value."}], "states": [{"state": "the reaction's top", "energy_eV": -0.86, "lengths_Å": {"H91–O127": 1.3, "Hf122–O90": 2.46, "O90–H91": 1.13, "Hf122–O127": 2.12}, "height_of_its_Hf_above_the_undisturbed_layer's_highest_heavy_atom_Å": -0.7, "bonded_neighbours_Å": {"O90": "H91 1.13, Si71 1.60, Hf122 2.46", "H91": "O90 1.13", "Hf122": "O141 1.92, O155 1.93, O169 1.97, O127 2.12, O111 2.40, O90 2.46", "O127": "C124 1.43, Hf122 2.12"}, "bader_charges_e": {"O90": -1.54, "H91": 0.64, "Hf122": 2.71, "O127": -1.25}, "gap_eV": {"r²SCAN+rVV10": 3.72, "HSE06-D3(BJ)": 4.96}, "dipole_e_Å": -0.06}, {"state": "the products on the surface", "energy_eV": -1.43, "lengths_Å": {"H91–O127": 0.97, "Hf122–O90": 2.11, "O90–H91": 2.77, "Hf122–O127": 2.31}, "height_of_its_Hf_above_the_undisturbed_layer's_highest_heavy_atom_Å": -0.5, "bonded_neighbours_Å": {"O90": "Si71 1.57, Hf122 2.11", "H91": "O127 0.97", "Hf122": "O169 1.92, O155 1.93, O141 1.98, O90 2.11, O127 2.31, O111 2.42", "O127": "H91 0.97, C124 1.48, Hf122 2.31"}, "bader_charges_e": {"O90": -1.58, "H91": 0.61, "Hf122": 2.73, "O127": -1.17}, "gap_eV": {"r²SCAN+rVV10": 3.37, "HSE06-D3(BJ)": 4.6}, "dipole_e_Å": -0.18}, {"state": "the surface without what leaves", "energy_eV": -0.89, "lengths_Å": {"Hf122–O90": 2.03}, "height_of_its_Hf_above_the_undisturbed_layer's_highest_heavy_atom_Å": -0.7, "bonded_neighbours_Å": {"O90": "Si71 1.58, Hf122 2.03", "Hf122": "O169 1.91, O155 1.94, O141 1.97, O90 2.03, O111 2.32"}, "bader_charges_e": {"O90": -1.56, "Hf122": 2.69}, "gap_eV": {"r²SCAN+rVV10": 3.94, "HSE06-D3(BJ)": 5.16}, "dipole_e_Å": -0.32}], "positions_Å": {"the reaction's top": "Si71 10.33 0.80 14.58; O90 11.12 0.95 15.96; H91 10.57 0.97 16.96; O111 11.78 3.74 17.51; Hf122 12.72 1.54 17.73; C123 8.45 0.58 18.80; C124 9.79 1.06 19.33; C125 10.33 0.05 20.34; C126 9.70 2.44 19.98; O127 10.71 1.14 18.24; H128 8.13 1.18 17.94; H129 8.51 -0.45 18.48; H130 7.68 0.64 19.57; H131 10.45 -0.93 19.87; H132 9.64 -0.05 21.19; H133 11.30 0.38 20.72; H134 10.68 2.74 20.33; H135 9.01 2.42 20.84; H136 9.36 3.18 19.26; C137 13.32 4.43 20.47; C138 13.83 2.99 20.52; C139 13.29 2.29 21.77; C140 15.36 2.98 20.56; O141 13.39 2.30 19.37; H142 13.67 4.93 19.56; H143 12.23 4.43 20.46; H144 13.66 5.00 21.33; H145 12.20 2.30 21.77; H146 13.64 1.26 21.80; H147 13.64 2.80 22.67; H148 15.73 1.96 20.55; H149 15.77 3.50 19.69; H150 15.72 3.48 21.46; C151 14.03 -1.06 20.14; C152 13.93 -1.37 18.65; C153 15.31 -1.72 18.11; C154 12.96 -2.52 18.42; O155 13.43 -0.24 17.97; H156 14.46 -1.90 20.69; H157 14.68 -0.19 20.29; H158 13.05 -0.83 20.56; H159 16.02 -0.91 18.29; H160 15.27 -1.91 17.04; H161 15.69 -2.62 18.61; H162 11.97 -2.27 18.80; H163 12.87 -2.73 17.35; H164 13.30 -3.43 18.92; C165 15.20 4.13 16.79; C166 15.20 2.70 16.25; C167 16.08 1.77 17.08; C168 15.68 2.74 14.81; O169 13.87 2.22 16.28; H170 16.21 4.56 16.77; H171 14.55 4.76 16.18; H172 14.83 4.16 17.82; H173 17.12 2.09 17.08; H174 16.03 0.77 16.67; H175 15.72 1.74 18.11; H176 16.67 3.18 14.74; H177 14.99 3.34 14.21; H178 15.71 1.73 14.39"}, "notes_on_the_results": {"doubts": ["Its saddle wasn't followed down to the reactants and the products."]}}, {"sort": "an attack at the O that anchors the inhibitor, with a ligand going to the face's Si", "equation": "[C₂H₃O₂]* + Hf(OtBu)₄ → OtBu* + [C₂H₃O₂]Hf(OtBu)₃"}], "rates": {"celsius": [150, 250, 350], "gas_pressure_Pa": 10, "log10_collisions_with_a_site_per_second": [4.1, 4.0, 4.0], "the_whole_molecule": {"vibrations": "estimated", "entropy_of_adsorption_J_per_mol_K_at_250_C_and_1_bar": -253, "desorption": {"log10_prefactor_per_second_at_250_C": 21.0, "arrhenius_activation_energy_eV_at_250_C": {"r²SCAN+rVV10": 1.02, "optB88-vdW": 1.34, "HSE06-D3(BJ)": 0.98, "ωB97M-V": 1.11}, "log10_rate_constant_per_second": {"r²SCAN+rVV10": [8.9, 11.2, 12.8], "rev-vdW-DF2": [11.4, "at once", "at once"], "optB88-vdW": [5.1, 8.2, 10.2], "HSE06-D3(BJ)": [9.4, 11.6, "at once"], "ωB97M-V": [7.8, 10.3, 12.0], "spread": [6.3, null, null]}}, "log10_share_of_sites_taken_if_it_did_not_react": {"r²SCAN+rVV10": [-4.8, -7.2, -8.8], "rev-vdW-DF2": [-7.3, -9.2, -10.5], "optB88-vdW": [-1.1, -4.1, -6.2], "HSE06-D3(BJ)": [-5.3, -7.6, -9.1], "ωB97M-V": [-3.7, -6.3, -8.1], "spread": [6.2, 5.1, 4.3]}}, "reactions": [{"equation": "O–H* + Hf(OtBu)₄ → O–Hf(OtBu)₃* + tBuOH", "vibrations": "calculated and estimated", "over_its_transition_state_from_the_bound_molecule": {"log10_prefactor_per_second_at_250_C": 10.9, "arrhenius_activation_energy_eV_at_250_C": {"r²SCAN+rVV10": 0.18, "rev-vdW-DF2": 0.28, "optB88-vdW": 0.12, "HSE06-D3(BJ)": 0.28, "ωB97M-V": 0.17}, "log10_rate_constant_per_second": {"r²SCAN+rVV10": [8.8, 9.2, 9.5], "rev-vdW-DF2": [7.6, 8.2, 8.7], "optB88-vdW": [9.5, 9.7, 9.9], "HSE06-D3(BJ)": [7.6, 8.2, 8.6], "ωB97M-V": [8.8, 9.2, 9.5], "spread": [1.9, 1.5, 1.3]}}, "log10_reverse_rate_constant_per_second": {"r²SCAN+rVV10": [7.8, 8.8, 9.5], "rev-vdW-DF2": [8.3, 9.2, 9.9], "optB88-vdW": [7.9, 8.9, 9.6], "HSE06-D3(BJ)": [8.1, 9.1, 9.7], "ωB97M-V": [6.4, 7.7, 8.6], "spread": [1.9, 1.5, 1.3]}, "desorption_of_its_by_product": {"log10_rate_constant_per_second": {"r²SCAN+rVV10": ["at once", "at once", "at once"], "rev-vdW-DF2": ["at once", "at once", "at once"], "optB88-vdW": [12.0, "at once", "at once"], "HSE06-D3(BJ)": ["at once", "at once", "at once"], "ωB97M-V": [12.6, "at once", "at once"]}}, "log10_chance_that_a_colliding_molecule_reacts_before_it_leaves": {"r²SCAN+rVV10": [-0.4, -2.0, -3.3], "rev-vdW-DF2": [-3.8, -5.0, -5.8], "optB88-vdW": [0.0, 0.0, -0.5], "HSE06-D3(BJ)": [-1.8, -3.4, -4.5], "ωB97M-V": [0.0, -1.1, -2.5], "spread": [3.8, 5.0, 5.3]}, "log10_rate_per_site_per_second_if_it_were_the_only_reaction": {"r²SCAN+rVV10": [3.7, 2.0, 0.7], "rev-vdW-DF2": [0.3, -1.0, -1.8], "optB88-vdW": [4.1, 4.0, 3.5], "HSE06-D3(BJ)": [2.3, 0.6, -0.5], "ωB97M-V": [4.0, 2.9, 1.5], "spread": [3.8, 5.0, 5.3]}}, {"equation": "[C₂H₃O₂]* + Hf(OtBu)₄ → OtBu* + [C₂H₃O₂]Hf(OtBu)₃, where the inhibitor's group is in square brackets", "vibrations": "estimated", "over_its_transition_state_from_the_bound_molecule": {"log10_prefactor_per_second_at_250_C": 9.1, "log10_rate_constant_per_second": {"r²SCAN+rVV10": [-1.3, 0.7, 2.0], "rev-vdW-DF2": [-3.2, -0.9, 0.7], "optB88-vdW": [-1.2, 0.8, 2.1], "HSE06-D3(BJ)": [-5.3, -2.5, -0.7], "ωB97M-V": [0.6, 2.2, 3.3], "spread": [5.9, 4.7, 4.0]}}, "log10_rate_per_site_per_second_if_it_were_the_only_reaction": {"r²SCAN+rVV10": [-6.1, -6.5, -6.8], "rev-vdW-DF2": [-10.6, -10.1, -9.8], "optB88-vdW": [-2.3, -3.4, -4.1], "HSE06-D3(BJ)": [-10.6, -10.1, -9.8], "ωB97M-V": [-3.1, -4.1, -4.8], "spread": [8.3, 6.7, 5.7]}}]}}, "run_times": ["annealing of the layer with the learned potential PET-MAD and D3(BJ), 2 runs (121 to 126 atoms): 353 to 488 s each on 16 vCPUs (AMD EPYC).", "search for the precursor's poses on the layer with the learned potential PET-MAD and D3(BJ), 2 runs (178 to 183 atoms): 1,238 to 2,027 s each on 16 vCPUs (AMD EPYC).", "search for the precursor's reaction in the layer with the learned potential PET-MAD and D3(BJ), 4 runs (178 to 183 atoms): 4,809 to 6,884 s each on 16 vCPUs (AMD EPYC).", "r²SCAN+rVV10 relaxation of a molecule in the DFT code, with the learned potential PET-MAD choosing the steps, 3 runs (50 to 57 atoms): 172 to 418 s each on 16 vCPUs (AMD EPYC).", "r²SCAN+rVV10 single point of a molecule in the DFT code, with a search for lower electronic states, 3 runs (50 to 57 atoms): 72 to 120 s each on 16 vCPUs (AMD EPYC).", "r²SCAN+rVV10 relaxation, with the learned potential PET-MAD choosing the steps, 27 runs (121 to 183 atoms): 30 to 395 s each on 16 vCPUs (AMD EPYC, Intel Xeon).", "anneals by molecular dynamics, and relaxations with a learned potential, and not DFT, 6 runs (178 to 183 atoms): 68 to 116 s each on one shared H100.", "r²SCAN+rVV10 single point, with a search for lower electronic states, 17 runs (121 to 183 atoms): 56 to 212 s each on 16 vCPUs (AMD EPYC, Intel Xeon).", "r²SCAN+rVV10 search for a saddle in the DFT code, with the learned potential PET-MAD choosing the steps, 7 runs (178 to 183 atoms): 79 to 510 s each on 16 vCPUs (AMD EPYC).", "r²SCAN+rVV10 relaxation of a molecule in the DFT code, with the learned potential PET-MAD choosing the steps (15 atoms): 19 s on 8 vCPUs (AMD EPYC).", "r²SCAN+rVV10 single point of a molecule in the DFT code, with a search for lower electronic states (15 atoms): 23 s on 8 vCPUs (AMD EPYC).", "rev-vdW-DF2 single point, with a search for lower electronic states, 3 runs (121 to 133 atoms): 47 to 70 s each on 16 vCPUs (AMD EPYC).", "optB88-vdW single point, with a search for lower electronic states, 3 runs (121 to 133 atoms): 43 to 108 s each on 16 vCPUs (AMD EPYC, Intel Xeon).", "HSE06-D3(BJ) single point, with a search for lower electronic states, 2 runs (121 to 126 atoms): 15 to 18 s each on one H200.", "ωB97M-V single point, with a search for lower electronic states, 2 runs (121 to 126 atoms): 30 to 33 s each on one H200.", "rev-vdW-DF2 single point of a molecule in the DFT code, with a search for lower electronic states, 3 runs (50 to 57 atoms): 38 to 89 s each on 16 vCPUs (AMD EPYC, Intel Xeon).", "optB88-vdW single point of a molecule in the DFT code, with a search for lower electronic states, 3 runs (50 to 57 atoms): 37 to 67 s each on 16 vCPUs (AMD EPYC, Intel Xeon).", "HSE06-D3(BJ) single point of a molecule in the DFT code, with a search for lower electronic states, 3 runs (50 to 57 atoms): 13 to 16 s each on one H200.", "ωB97M-V single point of a molecule in the DFT code, with a search for lower electronic states, 3 runs (50 to 57 atoms): 29 to 38 s each on one H200.", "rev-vdW-DF2 single point of a molecule in the DFT code, with a search for lower electronic states (15 atoms): 16 s on 8 vCPUs (AMD EPYC).", "optB88-vdW single point of a molecule in the DFT code, with a search for lower electronic states (15 atoms): 22 s on 8 vCPUs (AMD EPYC).", "HSE06-D3(BJ) single point of a molecule in the DFT code, with a search for lower electronic states (15 atoms): 22 s on 8 vCPUs (AMD EPYC).", "ωB97M-V single point of a molecule in the DFT code, with a search for lower electronic states (15 atoms): 65 s on 8 vCPUs (AMD EPYC).", "rev-vdW-DF2 single points on 7 structures in the DFT code, with a search for lower electronic states, 2 runs (178 to 183 atoms): 490 to 736 s each on 16 vCPUs (AMD EPYC).", "optB88-vdW single points on 7 structures in the DFT code, with a search for lower electronic states, 2 runs (178 to 183 atoms): 640 to 889 s each on 16 vCPUs (AMD EPYC, Intel Xeon).", "HSE06-D3(BJ) single points on 7 structures in the DFT code, with a search for lower electronic states, 2 runs (178 to 183 atoms): 94 to 98 s each on one H200.", "ωB97M-V single points on 7 structures in the DFT code, with a search for lower electronic states, 2 runs (178 to 183 atoms): 327 to 368 s each on one H200.", "r²SCAN+rVV10 force constants by finite differences in the DFT code, 14 runs (57 to 183 atoms): 309 to 2,126 s each on 16 vCPUs (AMD EPYC, Intel Xeon).", "HSE06-D3(BJ) single point, with a search for lower electronic states (133 atoms): 191 s on 16 vCPUs (AMD EPYC).", "ωB97M-V single point, with a search for lower electronic states (133 atoms): 589 s on 16 vCPUs (AMD EPYC)."]}